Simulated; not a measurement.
{"title": "A matched pair for the selective deposition of Mo: MoO₂Cl₂, with aniline as the inhibitor, on TiSi₂(001) and on HfO₂", "precursor": "MoO₂Cl₂ [dichlorodioxomolybdenum]", "inhibitor": "aniline", "co-reactant": "H₂ [hydrogen]", "series": ["Selective deposition: MoO₂Cl₂ [dichlorodioxomolybdenum], after aniline, on two surfaces. The first is each member in turn, and the second is amorphous HfO₂ with 6.7 OH per nm²", "Selective deposition: MoO₂Cl₂ [dichlorodioxomolybdenum], after each inhibitor, on two surfaces. The first is bare C54-TiSi₂(001), and the second is amorphous HfO₂ with 6.7 OH per nm²"], "method": "Plane-wave PAW DFT, on periodic slabs. Learned potentials quenched any glass and proposed the poses and paths, and r²SCAN+rVV10 refined the lowest, so it gives the structures, bond lengths and charges. The other functionals' energies are single points on those structures, with hybrids only where the slab has a gap. A lower pose or path may exist, and only a few sorts of first reaction were searched. On a layer those were up to three sorts at what is left of the surface, and one attack on the inhibitor.", "known_errors": "Such calculations failed our test of whether they predict a measured selectivity. A kinetic rule, which we fixed beforehand, turned their energies into a call of growth on one surface, on the other, or with no selectivity. It was right for 22 of 50 published cases (44%), where always saying “no selectivity” is right for 25. Of the 25 selective cases it got 6 and had 3 backwards, and it called 9 of the other 25 selective. Where all the functionals agreed it was right for 19 of 38. On 24 further cases it got 11, as does that same guess. This tests the slabs, the energies and that rule together, and says nothing of any one energy's accuracy. The simpler comparisons of rates that are given here weren't tested themselves, and neither they nor the methods' agreement should be read as a forecast of whether or where a film grows. Each surface is one small, ideal patch, which is taken to stay as it is. A rate is that of the most reactive site that was found, however scarce, so a face with few such sites can seem as reactive as one with many. Steps, grain boundaries, dirt, later reactions, the precursor's decomposition in the gas and the growth of nuclei are left out, so a ratio of first steps' rates isn't a film's selectivity. This method's transition states missed our check against measurements: r²SCAN+rVV10 put 18 of 19, mostly of small molecules on silicon and metals, lower against the gas than experiments do, and was off by 0.38 eV on average (76% of their mean size, or 3.7 decades in a rate at 250 °C), and rev-vdW-DF2 by 0.30 eV (59%). A second check judged r²SCAN+rVV10's mean errors by pass marks that we fixed beforehand. Its measurements are mostly of small molecules, and its desorptions mostly of weakly bound ones, near 200 K. The 55 free-energy barriers to desorption from metals were 22% off, mostly too high, which passes, but is no better than guessing one value for all (rev-vdW-DF2 was 30% off, mostly too low, and misses). Without Au and Ag r²SCAN+rVV10's error is 32%, which would miss. The 31 on bare oxides and graphite were 18% off, which passes (rev-vdW-DF2 was 29% off, and misses). The 20 prefactors of desorption were 1.5 decades off, mostly too high, which only just passes, but is no better than guessing one value for all. The 16 free-energy barriers to a first reaction on metals were 26% off, mostly too low, which misses (rev-vdW-DF2 was 26% off, mostly too low, and misses). The 14 free-energy barriers to a layer's decomposition on metals were 51% off, mostly too high, which misses, and is no better than guessing one value for all (rev-vdW-DF2 was 50% off, and misses). The worst was four times too high, in a perfect layer that left its fragments no free site, and 3 more layers gave no value. The 10 chances that a precursor reacts at a collision were 4.2 decades off, too high in 8, which misses, and is no better than guessing one value for all (rev-vdW-DF2 was 4.0 decades off, too high in 8, and misses). About half of those references are our estimates from the dose that saturates a face, whereas the calculation is for its best site. The 12 chances that H₂ or CH₄ reacts at a collision with a metal were 1.6 decades off, too high in 12, which passes (rev-vdW-DF2 was 1.0 decades off, too high in 10, and passes). The 43 full layers' densities were 27% off, which misses. On metals the outcome was right for 42 of 43 molecules that react on heating, and 18 of 27 that leave whole, which misses. Another 5 of its slowest cases hadn't ended. No rate was checked for a precursor of Mo, Ru or Hf, on a native oxide, or for any precursor on a layer. The TiSi₂(001) slab isn't in its lowest form. The values here count from the slab as it was prepared, unless they say otherwise. We didn't test whether a state has taken a lower form.", "definitions": "Energies are electronic ones, in eV, with no zero-point term. A binding energy, a top and a reaction energy count from the surface and the molecule apart, and are negative where they lie lower. A reaction's top is its highest saddle, or what stands in for one, and its products may lie higher still. Its barrier is that top above the whole molecule's bound state, as it's given. No barrier was searched between that state and the gas or a path's start, so the desorption barrier is taken as the binding's size. A reaction's values are those of the site where its path was followed, and its product may lie lower at another. A table of the fastest reaction's rates takes each method's own fastest at each temperature. But on a layer each reaction's way in from the gas was followed too, and gives the top where it's the harder step. A layer's loss counts from the intact layer, with any co-reactant apart. It's that of one of the better-held molecules, so a weaker one may go sooner, and the last ones later. A method that has no value for it is given r²SCAN+rVV10's in the fates. Those and the uptakes are a freshly dosed layer's, before any co-reactant. A star marks what is bound to the surface, and ·H a molecule or ligand that has taken up a hydrogen.", "rates": {"about": "Rates are by transition-state theory, from each named method's energies on r²SCAN+rVV10's structures, with a value for each temperature. The spread is the range of the methods' logarithms. rev-vdW-DF2 and optB88-vdW are close kin, so their agreement shows little. Gases are ideal, with their translation, rigid rotation, symmetry number and spin. Calculated vibrations are r²SCAN+rVV10's harmonic ones, of the whole molecule and of the surface's light atoms that it engages. A small imaginary one counts as real, and any under 50 cm⁻¹ is raised to that. Vibrations from the clean face are r²SCAN+rVV10's harmonic ones for the same sort of state without the inhibitor, so they leave out any entropy that crowding takes. Estimated vibrations come from a rule of ours, which turns a gas's rigid motions into soft vibrations and is fitted to calculated ones, so their prefactors are only typical ones. On 919 calculated states, most of them outside that fit, it misses the free energy's thermal part by 12% on average (about 13-fold in a rate at 280 °C), and by far more with bulky ligands, so it's shifted to match a like calculated state where there is one. Every site is taken to cover 0.2 nm², to match the calculated one, to ignore its neighbours and to trap each molecule that strikes it while it's empty. Desorption follows from that by detailed balance. “At once” marks a constant over kT/h, about 10¹³ s⁻¹, where this theory fails and no spread is given. A reaction's rate is how fast an unreacted site is converted for good, if that were its only reaction. A product can fall back until its by-product leaves, or until a further step uses it up, which is assumed to take a second. Only the time that a site spends unreacted is counted, so a rate can exceed that step's. A layer's group that leaves as a molecule counts as lost only once it's in the gas. An H atom that splits off an arriving molecule on a metal is assumed not to return. The rate includes the wait for a molecule, so it can't exceed the collisions, and methods that all reach that limit may still differ on the barrier. Tunnelling, other conformers and a weakly bound molecule's free gliding are left out, so the spread isn't the whole error. These are single steps on an ideal face, and not rates of growth.", "celsius": [250, 400, 550], "pressures_Pa": {"precursor": 10, "inhibitor": 100, "co-reactant": 100}}, "surfaces": {"TiSi₂(001)": {"is": "bare C54-TiSi₂(001)", "note": "This four-layer slab takes a slight (2×1) distortion, which is calculated and not a measured one.", "work_function_eV": {"r²SCAN+rVV10": 3.84}}, "HfO₂": {"is": "amorphous HfO₂ with 6.7 OH per nm²", "note": "This is one patch of 1.2 nm² of one glass, whose sites differ from each other and from other patches'.", "slab's_band_edges_from_the_vacuum_eV": {"r²SCAN+rVV10": {"highest_filled": -5.69, "lowest_empty": -1.4}, "HSE06-D3(BJ)": {"highest_filled": -6.39, "lowest_empty": -1.07}}}}, "precursor_on_the_clean_surfaces": {"TiSi₂(001)": {"cell": "1.57 nm², 96 atoms before the gas, 3×3 k-points and 540 eV", "whole_molecule": {"held_by": "2 bonds between its O and the face's Ti, 2 bonds between its Mo and the face's Si and 2 bonds between its Cl and the face's Ti", "shortest_distances_Å": {"its O to the face's Ti": 1.84, "its Mo to the face's Si": 2.46, "its Cl to the face's Ti": 2.68}, "its_most_stretched_bond": "Mo–O, by 16%", "bader_charge_of_the_bound_molecule_e": -2.19, "binding_energy_eV": {"r²SCAN+rVV10": -5.51, "rev-vdW-DF2": -5.18, "optB88-vdW": -5.22, "spread": "0.33 eV (6%)"}, "vibrations": "calculated", "desorption": {"log10_prefactor_per_second_at_400_C": 18.7, "log10_rate_constant_per_second": {"r²SCAN+rVV10": [-33.2, -21.6, -14.3], "rev-vdW-DF2": [-30.1, -19.2, -12.3], "optB88-vdW": [-30.4, -19.4, -12.5], "spread": [3.1, 2.4, 2.0]}}}, "fastest_reaction_by_r²SCAN+rVV10_at_400_C": {"equation": "MoO₂Cl₂ → MoOCl* + O* + Cl*, in which further bonds part too", "doubts": ["Some of these results are doubtful; see the notes after them."], "sort": "scission of its Mo–O bond", "lengths_at_its_top_Å": {"Mo–O, parting": 2.81}, "bader_charge_of_the_gas's_atoms_at_its_end_e": -3.37, "reaction_energy_eV": {"r²SCAN+rVV10": -6.13, "rev-vdW-DF2": -5.68, "optB88-vdW": -5.75, "spread": "0.45 eV (7%)"}, "vibrations": "calculated and estimated", "log10_prefactor_per_second_at_400_C": 12.7, "notes_on_the_results": {"doubts": ["Another proposed path, which might be lower, came to nothing in DFT.", "Bonds other than its own changed too, and the energies include that.", "Its reaction energy is that of a lower form of the product, to which no way was calculated."]}}, "other_reactions": [{"equation": "MoO₂Cl₂ → MoO₂Cl* + Cl*", "r²SCAN+rVV10": {"reaction_energy_eV": -5.48}, "notes_on_the_results": {"doubts": ["No barrier was found.", "At 400 °C its product mostly falls back."]}}]}, "HfO₂": {"cell": "1.19 nm², 105 atoms before the gas, 1×1 k-points and 540 eV", "doubts": ["Some of these results are doubtful; see the notes after them."], "whole_molecule": {"held_by": "2 bonds between its Mo and the face's O, 1 bond between its O and the face's Hf, 1 hydrogen bond between its Cl and the face's H and 1 hydrogen bond between its O and the face's H", "shortest_distances_Å": {"its Mo to the face's O": 2.07, "its O to the face's Hf": 2.21, "its Cl to the face's H": 2.14}, "its_most_stretched_bond": "Mo–Cl, by 9%", "bader_charge_of_the_bound_molecule_e": -0.22, "binding_energy_eV": {"r²SCAN+rVV10": -1.92, "rev-vdW-DF2": -1.5, "optB88-vdW": -1.7, "HSE06-D3(BJ)": -1.88, "ωB97M-V": -1.86, "spread": "0.42 eV (22%)"}, "vibrations": "calculated", "desorption": {"log10_prefactor_per_second_at_400_C": 18.1, "log10_rate_constant_per_second": {"r²SCAN+rVV10": [0.8, 4.7, 7.1], "rev-vdW-DF2": [4.8, 7.8, 9.7], "optB88-vdW": [3.0, 6.4, 8.5], "HSE06-D3(BJ)": [5.0, 7.4], "ωB97M-V": [1.4, 5.1, 7.5]}}}, "fastest_reaction_by_r²SCAN+rVV10_at_400_C": {"equation": "O–H* + MoO₂Cl₂ → O–MoO₂Cl* + HCl", "doubts": ["Some of these results are doubtful; see the notes after them."], "sort": "exchange of its Cl with the face's O–H", "lengths_at_its_top_Å": {"O–H, parting": 1.37, "H–Cl, forming": 1.44, "Mo–O, forming": 1.89}, "reaction_energy_with_the_by_product_in_the_gas_eV": {"r²SCAN+rVV10": -1.02, "rev-vdW-DF2": -0.77, "optB88-vdW": -0.89, "HSE06-D3(BJ)": -1.1, "ωB97M-V": -1.01, "spread": "0.33 eV (32%)"}, "the_same_with_the_product_settled_to_a_lower_form_which_the_rates_do_not_use_eV": {"r²SCAN+rVV10": -1.22, "rev-vdW-DF2": -0.93, "optB88-vdW": -1.05, "HSE06-D3(BJ)": -1.31, "ωB97M-V": -1.21, "spread": "0.38 eV (31%)"}, "desorption_barrier_of_the_by_product_eV": {"r²SCAN+rVV10": 0.36, "rev-vdW-DF2": 0.33, "optB88-vdW": 0.36, "HSE06-D3(BJ)": 0.38, "ωB97M-V": 0.28, "spread": "0.10 eV (28%)"}, "vibrations": "calculated", "log10_prefactor_per_second_at_400_C": 12.4, "notes_on_the_results": {"doubts": ["An approximate top stands in for its transition state, so its rate is rough.", "Its top is a saddle that a separate search of ours found, and wasn't converged again here."]}}, "other_reactions": [{"equation": "MoO₂Cl₂ → MoO₂Cl* + Cl*", "doubts": ["Some of these results are doubtful; see the notes after them."], "r²SCAN+rVV10": {"reaction_energy_eV": -1.87}, "notes_on_the_results": {"doubts": ["At 400 °C its product mostly falls back.", "One of its bonds parts where no saddle was located, so its saddle is that of another stage.", "Its saddle is very loose, or another motion's."]}}, {"equation": "O–H* + MoO₂Cl₂ → O–MoOCl₂(OH)*", "doubts": ["Some of these results are doubtful; see the notes after them."], "r²SCAN+rVV10": {"reaction_energy_eV": -1.96}, "notes_on_the_results": {"doubts": ["At 400 °C its product mostly falls back.", "Its reaction energy is that of a lower form of the product, to which no way was calculated."]}}], "notes_on_the_results": {"doubts": ["D3's coefficients for Mo switch near these structures, by a step of about 0.09 eV for each such atom, so HSE06-D3(BJ)'s values are less sure."]}}}, "inhibitor_on_the_clean_surfaces": {"TiSi₂(001)": {"cell": "1.57 nm², 96 atoms before the gas, 3×3 k-points and 510 eV", "doubts": ["Some of these results are doubtful; see the notes after them."], "whole_molecule": {"held_by": "1 bond between its N and the face's Ti", "shortest_distances_Å": {"its N to the face's Ti": 2.3}, "bader_charge_of_the_bound_molecule_e": -0.03, "binding_energy_eV": {"r²SCAN+rVV10": -1.75, "rev-vdW-DF2": -1.53, "optB88-vdW": -1.71, "spread": "0.22 eV (13%)"}, "vibrations": "calculated", "desorption": {"log10_prefactor_per_second_at_400_C": 17.6, "log10_rate_constant_per_second": {"r²SCAN+rVV10": [2.0, 5.5, 7.7], "rev-vdW-DF2": [4.1, 7.2, 9.0], "optB88-vdW": [2.4, 5.8, 7.9], "spread": [2.1, 1.7]}}}, "fastest_reaction_by_r²SCAN+rVV10_at_400_C": {"equation": "aniline → NHPh* + H*, by N–H scission, with further changes of bonds", "doubts": ["Some of these results are doubtful; see the notes after them."], "sort": "scission of its N–H bond", "lengths_at_its_top_Å": {"N–H, parting": 1.41}, "bader_charge_of_the_gas's_atoms_at_its_end_e": -1.35, "reaction_energy_eV": {"r²SCAN+rVV10": -1.74, "rev-vdW-DF2": -1.55, "optB88-vdW": -1.72, "spread": "0.19 eV (11%)"}, "vibrations": "calculated", "log10_prefactor_per_second_at_400_C": 12.7, "notes_on_the_results": {"doubts": ["By r²SCAN+rVV10 at 400 °C its H could return within a second, so its rate holds only if that H is carried off.", "Bonds other than its own changed too, and the energies include that."]}}, "other_reactions": [{"equation": "aniline → C₆H₆N* + H*, by C–H scission", "doubts": ["Some of these results are doubtful; see the notes after them."], "r²SCAN+rVV10": {"reaction_energy_eV": -1.7}, "notes_on_the_results": {"doubts": ["Its reaction energy is that of a lower form of the product, to which no way was calculated."]}}], "notes_on_the_results": {"doubts": ["The face has rearranged under the bound molecule, in that 3 of its Si–Si and 2 of its Ti–Si bonds parted. The binding includes that, and no barrier to it was searched for."]}}, "HfO₂": {"cell": "1.19 nm², 105 atoms before the gas, 1×1 k-points and 540 eV", "whole_molecule": {"held_by": "1 bond between its N and the face's Hf and 1 hydrogen bond between its H and the face's O", "shortest_distances_Å": {"its N to the face's Hf": 2.45, "its H to the face's O": 1.93}, "bader_charge_of_the_bound_molecule_e": 0.05, "binding_energy_eV": {"r²SCAN+rVV10": -1.4, "rev-vdW-DF2": -1.18, "optB88-vdW": -1.42, "HSE06-D3(BJ)": -1.54, "ωB97M-V": -1.5, "spread": "0.36 eV (26%)"}, "vibrations": "calculated", "desorption": {"log10_prefactor_per_second_at_400_C": 18.1, "log10_rate_constant_per_second": {"r²SCAN+rVV10": [6.0, 8.7, 10.4], "rev-vdW-DF2": [8.1, 10.3, 11.7], "optB88-vdW": [5.8, 8.6, 10.3], "HSE06-D3(BJ)": [4.7, 7.7, 9.6], "ωB97M-V": [5.1, 8.0, 9.8], "spread": [3.4, 2.6, 2.1]}}}, "fastest_reaction_by_r²SCAN+rVV10_at_400_C": {"equation": "OH* + aniline → NHPh* + H₂O", "sort": "condensation of its N–H with the face's O–H group", "lengths_at_its_top_Å": {"N–H, parting": 1.44, "H–O, forming": 1.11, "Hf–N, forming": 2.28}, "reaction_energy_with_the_by_product_in_the_gas_eV": {"r²SCAN+rVV10": 0.28, "rev-vdW-DF2": 0.39, "optB88-vdW": 0.29, "HSE06-D3(BJ)": 0.1, "ωB97M-V": 0.25, "spread": "0.29 eV (104%)"}, "desorption_barrier_of_the_by_product_eV": {"r²SCAN+rVV10": 0.63, "rev-vdW-DF2": 0.58, "optB88-vdW": 0.65, "HSE06-D3(BJ)": 0.58, "ωB97M-V": 0.6, "spread": "0.07 eV (11%)"}, "vibrations": "calculated", "log10_prefactor_per_second_at_400_C": 13.3}, "other_reactions": [{"equation": "aniline → aniline*, which only swaps a proton with the face", "doubts": ["Some of these results are doubtful; see the notes after them."], "r²SCAN+rVV10": {"reaction_energy_eV": -1.37}, "notes_on_the_results": {"doubts": ["At 400 °C its product mostly falls back.", "Its saddle is very loose, or another motion's.", "Bonds other than its own changed too, and the energies include that.", "Its product is the whole molecule again, so its energy is no scission's, and its rate is only that of the swap."]}}]}}, "inhibitor_layers": {"TiSi₂(001)": {"form": "a layer of C₆H₆N and H from aniline, held by N–Ti bonds (aniline → C₆H₆N* + H*)", "molecules_in_the_cell": 7, "molecules_per_nm2": 4.5, "height_Å": 6.7, "bonds_to_the_face": {"N–Ti": {"for_each_molecule": 1.0, "mean_Å": 1.97}}, "share_of_the_face_hidden_from_above": 0.98, "widest_opening_from_above_Å": 0.5, "widest_opening_with_one_missing_Å": 1.4, "energy_of_adding_the_first_eV": {"r²SCAN+rVV10": -1.68, "rev-vdW-DF2": -1.62, "optB88-vdW": -1.7, "spread": "0.08 eV (5%)"}, "loss_by_H₂": {"equation": "C₆H₆N* + H₂ → aniline + H*", "doubts": ["Some of these results are doubtful; see the notes after them."], "reaction_energy_with_the_by_product_in_the_gas_eV": {"r²SCAN+rVV10": 1.38, "rev-vdW-DF2": 1.37, "optB88-vdW": 1.65, "spread": "0.28 eV (20%)"}, "vibrations": "calculated", "log10_rate_per_molecule_per_second": {"r²SCAN+rVV10": [-5.8, -3.3, -2.1], "rev-vdW-DF2": [-5.8, -3.4, -2.1], "optB88-vdW": [-8.3, -4.7, -2.7], "spread": [2.5, 1.4, 0.6]}, "notes_on_the_results": {"doubts": ["Bonds other than its own changed too, and the energies include that.", "The layer is crowded, in that its weakest molecule gains 0.7 eV less than a lone one in r²SCAN+rVV10. Any one molecule's loss can relieve that, so a fast loss may only thin the layer."]}}}, "HfO₂": {"form": "a layer of C₆H₆N from aniline, held by N–Hf bonds, in place of some of the face's OH (aniline + OH* → C₆H₆N* + H₂O)", "molecules_in_the_cell": 5, "molecules_per_nm2": 4.2, "height_Å": 4.2, "bonds_to_the_face": {"N–Hf": {"for_each_molecule": 1.6, "mean_Å": 2.26}}, "share_of_the_face_hidden_from_above": 0.95, "widest_opening_from_above_Å": 1.2, "widest_opening_with_one_missing_Å": 2.3, "face's_protons_left_in_the_cell": {"O–H": 3}, "energy_of_adding_the_first_eV": {"r²SCAN+rVV10": 0.23, "rev-vdW-DF2": 0.34, "optB88-vdW": 0.24, "HSE06-D3(BJ)": 0.04, "ωB97M-V": 0.19, "spread": "0.30 eV (130%)"}, "loss_by_heat": {"equation": "C₆H₆N* + H* → aniline", "doubts": ["Some of these results are doubtful; see the notes after them."], "reaction_energy_with_the_by_product_in_the_gas_eV": {"r²SCAN+rVV10": 1.11, "rev-vdW-DF2": 0.84, "optB88-vdW": 1.06, "HSE06-D3(BJ)": 1.26, "ωB97M-V": 1.13, "spread": "0.42 eV (38%)"}, "vibrations": "calculated and estimated", "log10_rate_per_molecule_per_second": {"r²SCAN+rVV10": [4.8, 7.6, 9.0], "rev-vdW-DF2": [6.7, 8.4, 9.4], "optB88-vdW": [4.2, 7.2, 9.0], "HSE06-D3(BJ)": [3.6, 6.8, 8.6], "ωB97M-V": [3.7, 6.9, 8.7], "spread": [3.1, 1.6, 0.8]}, "notes_on_the_results": {"doubts": ["A stretch of its way has no located saddle, and a higher one may lie there.", "Its top has no imaginary vibration among the atoms that were moved, so it's very flat, or needs more of the face to move.", "The layer is crowded, in that its weakest molecule gains 0.5 eV less than a lone one in r²SCAN+rVV10. Any one molecule's loss can relieve that, so a fast loss may only thin the layer."]}}, "loss_by_H₂": {"equation": "C₆H₆N* + H₂ → aniline + H*", "doubts": ["Some of these results are doubtful; see the notes after them."], "reaction_energy_with_the_by_product_in_the_gas_eV": {"r²SCAN+rVV10": 1.56, "rev-vdW-DF2": 1.39, "optB88-vdW": 1.67, "HSE06-D3(BJ)": 1.59, "ωB97M-V": 1.56, "spread": "0.28 eV (18%)"}, "vibrations": "calculated", "log10_rate_per_molecule_per_second": {"r²SCAN+rVV10": [-6.9, -4.4, -3.0], "rev-vdW-DF2": [-6.7, -4.5, -3.0], "optB88-vdW": [-7.7, -4.7, -3.2], "HSE06-D3(BJ)": [-6.9, -4.2, -2.8], "ωB97M-V": [-7.1, -4.7, -3.2], "spread": [1.0, 0.5, 0.4]}, "notes_on_the_results": {"doubts": ["A path with a saddle 0.15 eV lower was passed over, for its poorer product or its other stages.", "The layer is crowded, in that its weakest molecule gains 0.5 eV less than a lone one in r²SCAN+rVV10. Any one molecule's loss can relieve that, so a fast loss may only thin the layer."]}}, "notes_on_the_results": {"doubts": ["At 200 °C, with the inhibitor at 100 Pa and what it gives off at 0.1 Pa, this layer's free energy is about 1.2 eV a cell above that of the clean face, by r²SCAN+rVV10 and a lone molecule's thermal terms. So it would fill only with more of the inhibitor, or less of that gas."]}}}, "precursor_on_a_full_layer": {"TiSi₂(001)": {"cell": "1.57 nm², with 194 atoms in the slab and its layer, 2×2 k-points and a cutoff of 540 eV", "doubts": ["Some of these results are doubtful; see the notes after them."], "whole_molecule": {"held_by": "no bond or hydrogen bond, going by distances", "shortest_distances_Å": {"its Mo to an inhibitor's H": 3.2}, "height_of_its_Mo_above_the_undisturbed_layer's_highest_heavy_atom_Å": 3.0, "bader_charge_of_the_bound_molecule_e": -0.22, "binding_energy_eV": {"r²SCAN+rVV10": -0.37, "rev-vdW-DF2": -0.33, "optB88-vdW": -0.46, "spread": "0.13 eV (35%)"}, "vibrations": "estimated", "desorption": {"log10_rate_constant_per_second": {"r²SCAN+rVV10": ["at once", "at once", "at once"], "rev-vdW-DF2": ["at once", "at once", "at once"], "optB88-vdW": ["at once", "at once", "at once"]}}}, "notes_on_the_results": {"doubts": ["The whole precursor also has a lower state between the inhibitors. In r²SCAN+rVV10 it lies at -1.59 eV from the gas, and a held structure on that way in at +0.67. The rates don't wait in it, and so may be too high where it's cool."]}}, "HfO₂": {"note": "These take the layer as given, though r²SCAN+rVV10 doesn't show it to stay at 250 or 400 or 550 °C.", "cell": "1.19 nm², with 160 atoms in the slab and its layer, 1×1 k-points and a cutoff of 540 eV", "doubts": ["Some of these results are doubtful; see the notes after them."], "not_searched": ["The clean face's reaction O–H* + MoO₂Cl₂ → O–MoOCl₂(OH)* wasn't searched here."], "whole_molecule": {"held_by": "hydrogen bonding of its O to an inhibitor's H", "shortest_distances_Å": {"its O to an inhibitor's H": 2.2}, "height_of_its_Mo_above_the_undisturbed_layer's_highest_heavy_atom_Å": -0.7, "bader_charge_of_the_bound_molecule_e": -0.09, "binding_energy_eV": {"r²SCAN+rVV10": -0.51, "rev-vdW-DF2": -0.35, "optB88-vdW": -0.58, "HSE06-D3(BJ)": -0.58, "spread": "0.23 eV (45%)"}, "vibrations": "estimated", "desorption": {"log10_rate_constant_per_second": {"r²SCAN+rVV10": [12.8, "at once", "at once"], "rev-vdW-DF2": ["at once", "at once", "at once"], "optB88-vdW": [12.2, "at once", "at once"], "HSE06-D3(BJ)": [12.2, "at once", "at once"]}}}, "fastest_reaction_by_r²SCAN+rVV10_at_400_C": {"doubts": ["Some of these results are doubtful; see the notes after them."], "sort": "exchange of its Cl with the face's O–H", "lengths_at_its_top_Å": {"O–H, parting": 1.41, "H–Cl, forming": 1.42, "Mo–O, forming": 1.82}, "reaction_energy_with_the_by_product_in_the_gas_eV": {"r²SCAN+rVV10": 0.06, "rev-vdW-DF2": 0.25, "optB88-vdW": 0.05, "HSE06-D3(BJ)": 0.14, "spread": "0.20 eV"}, "vibrations": "calculated and from the clean face and estimated", "log10_prefactor_per_second_at_400_C": 10.7, "notes_on_the_results": {"doubts": ["Its saddle wasn't followed down to the reactants and the products.", "In the learned potential its products didn't keep the equation's bonds while they lay together on the surface, so only their energy apart is given.", "Other bonds changed too, or an inhibitor was pushed up, and the energies include that."]}}, "other_reactions": [{"doubts": ["Some of these results are doubtful; see the notes after them."], "notes_on_the_results": {"doubts": ["At 400 °C its product mostly falls back.", "Its saddle wasn't followed down to the reactants and the products."]}}, {"doubts": ["Some of these results are doubtful; see the notes after them."], "r²SCAN+rVV10": {"reaction_energy_with_the_by_product_in_the_gas_eV": -0.16}, "notes_on_the_results": {"doubts": ["Its saddle wasn't followed down to the reactants and the products.", "Its saddle is so flat that the precursor's and the reacting atoms' vibrations show no unstable mode, so it may be only a shoulder.", "Other bonds changed too, or an inhibitor was pushed up, and the energies include that."]}}], "notes_on_the_results": {"doubts": ["D3's coefficients for Mo switch near these structures, by a step of about 0.15 eV for each such atom, so HSE06-D3(BJ)'s values are less sure."]}}}, "precursor_on_a_layer_with_one_molecule_missing": {"TiSi₂(001)": "Its search failed, or found no lasting reaction though the full layer's did, so no value is given.", "HfO₂": {"note": "These take the layer as given, though r²SCAN+rVV10 doesn't show it to stay at 250 or 400 or 550 °C.", "cell": "1.19 nm², with 149 atoms in the slab and its layer, 1×1 k-points and a cutoff of 540 eV", "doubts": ["Some of these results are doubtful; see the notes after them."], "not_searched": ["The clean face's reaction O–H* + MoO₂Cl₂ → O–MoOCl₂(OH)* wasn't searched here.", "The products of scission of its Mo–Cl bond were only the bound precursor, with a bridging ligand."], "whole_molecule": {"held_by": "bonding of its Mo to the face's O, bonding of its O to the face's Hf and bonding of its Cl to the face's Hf", "shortest_distances_Å": {"its Mo to the face's O": 2.04, "its O to the face's Hf": 2.38}, "height_of_its_Mo_above_the_undisturbed_layer's_highest_heavy_atom_Å": -4.0, "bader_charge_of_the_bound_molecule_e": -0.22, "binding_energy_eV": {"r²SCAN+rVV10": -1.29, "rev-vdW-DF2": -0.87, "optB88-vdW": -1.14, "HSE06-D3(BJ)": -1.29, "spread": "0.42 eV (33%)"}, "vibrations": "estimated", "desorption": {"log10_prefactor_per_second_at_400_C": 18.3, "log10_rate_constant_per_second": {"r²SCAN+rVV10": [6.0, 8.7, 10.5], "rev-vdW-DF2": [10.0, 11.9, 13.0], "optB88-vdW": [7.4, 9.8, 11.4], "HSE06-D3(BJ)": [6.0, 8.8, 10.5], "spread": [4.0, 3.2, 2.5]}}}, "fastest_reaction_by_r²SCAN+rVV10_at_400_C": {"doubts": ["Some of these results are doubtful; see the notes after them."], "sort": "exchange of its Cl with the face's O–H", "lengths_at_its_top_Å": {"O–H, parting": 1.4, "H–Cl, forming": 1.44, "Mo–O, forming": 1.89}, "reaction_energy_with_the_by_product_in_the_gas_eV": {"r²SCAN+rVV10": -0.41, "rev-vdW-DF2": -0.22, "optB88-vdW": -0.4, "HSE06-D3(BJ)": -0.64, "spread": "0.42 eV (102%)"}, "vibrations": "calculated and from the clean face and estimated", "log10_prefactor_per_second_at_400_C": 13.2, "notes_on_the_results": {"doubts": ["Its own way in had a hump, which isn't counted, since in the learned potential another pose gets to the face more easily. No path between the two was searched.", "In DFT its products didn't keep the equation's bonds while they lay together on the surface, so only their energy apart is given.", "Other bonds changed too, or an inhibitor was pushed up, and the energies include that."]}}, "notes_on_the_results": {"doubts": ["Other bonds changed too, or an inhibitor was pushed up, and the energies include that.", "D3's coefficients for Mo switch near these structures, by a step of about 0.14 eV for each such atom, so HSE06-D3(BJ)'s values are less sure."]}}}, "comparison": {"about": "These are calculated steps on ideal slabs, and no forecast of whether or where a film grows, even where the methods agree. A rule that we built on such steps called 22 of 50 published cases of selective deposition rightly (44%), where always saying “no selectivity” gets 25. What follows comes from the same states as the rates above. The precursor's uptake is how often an empty site gains it for at least a second. Where the bound molecule stays that long, every collision is assumed to count, less any that a calculated saddle before that state turns back. Otherwise it's the collisions times the chance of its likeliest reaction that leaves its central atom there. It has a range where a product can fall back or carry that atom off, or where the whole molecule, if it ignored its neighbours, would fill most sites but leaves within a second, as the further step that uses that state up takes a second or no time. Where r²SCAN+rVV10 has a by-product leave within that second, its calculated exit is the further step, and gives no range. By our own criterion the inhibitor stays where a lone molecule takes the layer's form within 100 s at 100 Pa, and then can't return to the gas within a second. A form that loses an H to a metal, or an acidic one to a bare metallic nitride's N or a metal's adsorbed O (whose hop to the metal is assumed), stays instead unless it's over 0.2 eV uphill in free energy, with that H adsorbed or gone as H₂ at 0.1 Pa, and always where we lack the H's energy. The layer is then taken to be complete, unless heat removes one of its molecules, or takes one over the top of a scission on a metal (other than a β hydrogen's), within a second, which may only thin it, and the precursor then has no rate. Nor has it where a form that wouldn't last crosses such a top, or loses one of two fragments other than H, sooner than it returns to the gas. Otherwise, where no form stays the surface is taken to be clean, though a few molecules may still break there, and where only another form does, whose layer wasn't calculated, the precursor has no rate. A layer is full by our own cut-off on what a further molecule gains, and a missing molecule's site is as it was before the inhibitor came. Further bonds, cross-links and reactions of a molecule's leftover ligands are left out, and only a few sorts of loss were searched. A form that has given off a by-product is assumed not to return, though on a hydroxylated oxide it might, by taking a neighbouring OH's proton.", "the_inhibitor's_fate": {"TiSi₂(001)": {"note": "These leave out its decomposition, which has no calculated rate.", "r²SCAN+rVV10": ["stays but may not fill its layer", "stays but may not fill its layer", "stays but may not fill its layer"], "rev-vdW-DF2": ["stays but may not fill its layer", "stays but may not fill its layer", "stays but may not fill its layer"], "optB88-vdW": ["stays but may not fill its layer", "stays but may not fill its layer", "stays but may not fill its layer"]}, "HfO₂": {"r²SCAN+rVV10": ["thins or decomposes", "thins or decomposes", "thins or decomposes"], "rev-vdW-DF2": ["thins or decomposes", "thins or decomposes", "thins or decomposes"], "optB88-vdW": ["thins or decomposes", "thins or decomposes", "thins or decomposes"], "HSE06-D3(BJ)": ["thins or decomposes", "thins or decomposes", "thins or decomposes"], "ωB97M-V": ["thins or decomposes", "thins or decomposes", "thins or decomposes"]}}, "log10_of_the_precursor's_uptake_on_TiSi₂(001)_over_that_on_HfO₂": {"without the inhibitor": {"r²SCAN+rVV10": [0.0, 0.0, 0.0], "rev-vdW-DF2": [0.0, 0.0, 0.1], "optB88-vdW": [0.0, 0.0, 0.0], "spread": [0.0, 0.0, 0.1]}}, "at_400_C": {"the inhibitor": "By r²SCAN+rVV10, on TiSi₂(001) the inhibitor stays but may not fill its layer, and on HfO₂ it thins or decomposes. On TiSi₂(001) the layer's form lasts only if the H that it loses is carried off. On TiSi₂(001) the full layer's free energy is about 2.1 eV a cell above that of the clean face, so it may not fill. On TiSi₂(001) no rate is given for the layer's loss by heat. On HfO₂ heat removes a better-held molecule of the layer in very roughly 10^-8 s (C₆H₆N* + H* → aniline, +1.1 eV). What that leaves can differ from the calculated gap.", "without the inhibitor": "By r²SCAN+rVV10, on TiSi₂(001) the precursor binds by 5.5 eV and stays, and is assumed to be taken up at every collision, which is an upper limit, as any barrier on its way in is left out. On HfO₂ the precursor is taken up by reacting (O–H* + MoO₂Cl₂ → O–MoO₂Cl* + HCl), at very roughly 10^4 s⁻¹. On HfO₂ the top is approximate, so the rate is rough. Its calculated uptake is within tenfold on the two by all 3 methods. It's over 1 s⁻¹ on both by all 3 methods."}}}